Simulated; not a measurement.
{"formula": "GeSiS3", "space_group": "P2_1/c", "property": "point defect", "of": {"defect": "P on Si's site"}, "method": {"name": "r²SCAN+rVV10 supercell at one k-point, searched from several starting structures in PBEsol, corrected for its size, and set against HSE06's band edges", "program": "VASP 6.6.1, with our DFT code for the band edges and the permittivity, and pydefect 0.10.1 for the correction", "known_error": "Twenty donors' levels were 0.15 eV from measured ones on average, but the seven deeper than 0.1 eV were 0.4 off and the worst 1.4; formation energies were 0.5 eV off for Schottky and Frenkel pairs, nearly all in halides, and a like calculation of neutral oxygen vacancies was 0.8 eV off."}, "notes": ["Charges from +1 to −1 were calculated, in a supercell of 60 atoms whose images lie 10.5 Å apart. There, at one mean-value k-point, away from Γ, VASP relaxed twelve defect structures with PBEsol, and then, with r²SCAN+rVV10, the best at each charge that the defect held. A relaxation stops, often at its first step in the second functional, once it is predicted to gain under 4 meV more in the first or 8 meV in the second, and that gain is counted. One that runs out of steps may have up to 50 meV left. The size correction (after Kumagai and Oba) uses a static permittivity of 5.9 to 14.5 by axis.", "The remaining notes are on the crystal's structure and ground state.", "The gap in r²SCAN+rVV10 is typically 20 to 30% too narrow, by our tests."], "caution": "Some of these results are doubtful; see the notes after them.", "structure": {"cell": {"a": 7.05, "b": 10.491, "c": 6.562, "beta": 107.14}, "sites": [["Ge", "4e", 0.1244, 0.0429, 0.2774], ["Si", "4e", 0.3083, 0.7245, 0.4861], ["S", "4e", 0.0492, 0.664, 0.9], ["S", "4e", 0.2169, 0.5296, 0.4398], ["S", "4e", 0.5084, 0.7355, 0.8039]], "relaxed_in": "r²SCAN+rVV10", "starting_structure": "a calculated one from the Alexandria database"}, "values": {"host_band_gap_eV": 2.9, "stable_charges": [1, -1], "transition_levels": [{"charges": "+1/-1", "above_valence_band_eV": 1.6, "below_conduction_band_eV": 1.3}], "formation_energy_with_fermi_level_at_valence_band_top_eV": {"+1": -0.23, "0": 1.73, "-1": 2.98}, "formation_energy_with_fermi_level_in_mid_gap_eV": 1.22, "growth_for_these_energies": {"favours_the_defect": "most", "chemical_potentials_from_elements_at_0_K_eV": {"P": -0.08, "Si": -1.06}, "in_equilibrium_with": ["the phases into which the crystal would decompose, in its place", "elemental Ge", "solid SiS₂ from the Materials Project", "solid GeSiS₄ from Alexandria", "solid GePS (structure by analogy)"]}, "capture_of_a_carrier": {"charge_before": 0, "captures": "electron", "zero_phonon_line_eV": 1.65, "relaxation_energy_eV": 1.06, "mean_phonon_energy_meV": 28, "huang_rhys_factor": 37.1, "classical_barrier_to_nonradiative_capture_eV": 0.08, "emission_peak_if_radiative_eV": 0.6, "emission_width_at_300_K_eV": 0.58}}, "ground_state": {"method": "r²SCAN+rVV10", "program": "our DFT code", "energy_above_hull_meV_per_atom": 26, "magnetic_order": "none"}, "notes_on_the_results": {"notes": ["Aligned by the mean electrostatic potential, HSE06's valence-band top lies 0.27 eV below r²SCAN+rVV10's, and its conduction-band bottom 0.30 eV above r²SCAN+rVV10's, whose gap is 2.33 eV with the supercell's settings. Unless it is said below, a deep level stays put while those edges move, so its depth changes by that edge's shift.", "The level (+1/−1) takes more than one electron at once (negative U), and there the charge 0 lies 0.35 eV higher.", "At a charge of +1, it has 4 S at 2.02 to 2.09 Å, where Si had 4 S at 2.10 to 2.15 Å. At a charge of −1, it has 3 S at 2.10 to 2.14 Å, where Si had 4 S at 2.10 to 2.15 Å (of which 1 S is now 3.06 Å away), and lies 0.3 Å off the site, and one S atom has moved 1.4 Å off its site.", "These energies put the crystal 26 meV per atom above its competing phases of other formulas, which is within the functional's error, so it is taken as level with them, which narrows the chemical potentials' range or fixes them.", "At a charge of 0 the defect can capture an electron from the conduction-band bottom, which frees 1.65 eV. The atoms then move, by 8.7 amu^½ Å in mass-weighted distance, and give 1.06 eV to phonons, so the emission peaks at 0.60 eV. Of that relaxation, 0.15 eV is the correction for the cell's size, mostly for the ions' polarisation beyond it. The motion and its forces are only those within the cell. By the forces that set off that motion, the phonons' mean energy is 28 meV, and so the Huang–Rhys factor is 37. That makes the band 0.41 eV wide at half its height in the cold, and 0.58 eV at 300 K. The two states' parabolas cross 0.08 eV up, which is the classical barrier to capture without light. Any error in HSE06's gap passes into these energies. This capture is at the level (0/−1), 1.25 eV above the valence-band top and 1.65 eV below the conduction-band bottom. That isn't among the levels above, since the state at a charge of 0 misses being stable by 0.35 eV where it comes nearest. In that state, with one unpaired electron and 82% of the atoms' spin on two S and one P, it has 4 S at 2.10 to 2.49 Å, where Si had 4 S at 2.10 to 2.15 Å. Stiff modes rule the phonons' mean energy, so the Huang–Rhys factor is a lower bound. In our tests in GaN, this method's emission peaks were 0.15 to 0.9 eV too low.", "With the Fermi level less than 0.23 eV above the valence-band top its energy is below zero, so it would form until it had pushed the Fermi level back.", "Only the nearest neighbours are listed, so longer bonds may be left out. HSE06 often makes so wide a gap too narrow, by a few tenths of an eV or, in the widest, by over 2 eV, so levels may lie further from one edge or both than is given, and one just inside the true gap may be missed. The edges' error also passes into the formation energies of charged states, and of those with a shallow or localised carrier."]}, "run_times": {"this_property": ["Our DFT code, r²SCAN single point, 2 runs (20 atoms): 10 s (24 k-points) and 17 s (90 k-points) on 4 vCPUs (Intel Xeon 6975P-C).", "Our DFT code, r²SCAN single point with band energies, 3 runs (20 atoms, 24 k-points): from 11 s (bands at 17 k-points) to 36 s (bands at 78 k-points) on 4 vCPUs, summing to 65 s.", "Our DFT code, r²SCAN single point with band energies (20 atoms, 48 k-points, bands at 4 k-points): 3 s on one H100 GPU.", "Our DFT code, HSE06 single point with band energies (20 atoms, 24 k-points, bands at 2 k-points): 3.9 min on 16 vCPUs (AMD EPYC).", "Our DFT code, r²SCAN DFPT Γ-point phonons, permittivity and Born charges with their ground state (20 atoms, 32 k-points, further k-points of its own for the field's response): 2.5 min on 4 vCPUs (AMD EPYC 9R45).", "pydefect, finite-size charge corrections, 13 runs: 2 to 3 s each on 4 vCPUs (AMD EPYC), summing to 29 s.", "Its runs, timed or not, include those on the perfect crystal, and any on an element, but not those behind its hull of competing phases."]}}